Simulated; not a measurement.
{"formula": "GaSb", "space_group": "F-43m", "property": "sound speeds, the Debye temperature, and rough estimates of the thermal conductivity", "method": {"name": "Christoffel's equation for sound, starting from the crystal as relaxed in LDA", "program": "dft", "run_in": "LDA", "by_quantity": ["Debye temperature, longitudinal speed of sound, transverse speed of sound: LDA, from the elastic constants"], "in_general": "The elastic constants, from strained cells in the ground state's own method, give the speeds and the Debye temperature. Cahill's model gives the conductivity of a glass, and Slack's formula a rough one for the crystal, with no scattering calculated and the anharmonicity guessed from Poisson's ratio. In our test on 51 measured crystals, with r²SCAN's elastic constants, Slack's was typically off by a factor of 2.6, either way. The ground state's own program gives the stresses. Our own scripts fit the elastic constants to them, and apply the published formulas."}, "structure": {"cell": {"a": 6.049}, "sites": [["Ga", "4a", 0, 0, 0], ["Sb", "4c", 0.25, 0.25, 0.25]], "relaxed_in": "LDA", "starting_structure": "a calculated one from the Materials Project"}, "values": {"longitudinal_sound_speed_of_a_polycrystal_in_km/s": 4.17, "shear_sound_speed_of_a_polycrystal_in_km/s": 2.41, "Debye_mean_of_the_sound_speeds_in_km/s": 2.66, "highest_sound_speed_in_any_direction_in_km/s": 4.42, "lowest_sound_speed_in_any_direction_in_km/s": 2.01, "acoustic_impedance_of_a_polycrystal_in_MRayl": 24.0, "Debye_temperature_from_the_elastic_constants_in_K": 261, "least_lattice_thermal_conductivity_at_300_K_by_Cahill's_model_in_W/(m_K)": 0.52, "lattice_thermal_conductivity_at_300_K_by_Slack's_formula_in_W/(m_K)": null}, "notes_on_the_results": {"notes": ["Sound, from the elastic constants by the DFT code's LDA: in a polycrystal 4.17 km/s lengthwise and 2.41 in shear, from a bulk modulus of 55.6 GPa, a shear modulus of 33.4 GPa and a density of 5.75 g/cm³. Its acoustic impedance is 24.0 MRayl.", "The three waves' speeds in km/s are 3.88, 2.72 and 2.72 along a. Over all directions they range from 2.01 to 4.42.", "Debye temperature: 261 K, from a mean speed of 2.66 km/s, which is over the single crystal's directions and weights the slowest waves most.", "Cahill's model gives 0.52 W/(m K) at 300 K for the conductivity that its lattice would have as a glass, which is roughly the least that it could have.", "In LDA it is a metal, whose electrons carry and scatter heat, so Slack's estimate is left out."]}, "run_times": {"this_calculation": ["LDA relaxation in a fixed cell for the elastic constants, 2 runs (2 atoms, 19×19×19 k-mesh, 3 steps): 16 to 19 s each on 16 vCPUs (Intel Xeon)."]}}